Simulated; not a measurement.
{"formula": "Y2Mn2O7", "space_group": "Fd-3m", "property": "barrier to an ion's migration", "of": {"ion": "Y", "charge": 3, "mechanism": "vacancy", "path": "the easiest"}, "method": {"name": "HSE06 in a supercell, on paths from nudged elastic bands in the learned potential PET-OMat", "program": "The DFT code, with UPET 0.3.1 and ASE 3.30 for the paths", "known_error": "In our tests on 21 barriers of charged defects in insulators, nearly all of them vacancies, HSE06 missed the measured one by 0.16 eV on average and was too low in 17, where r²SCAN missed by 0.13 eV; none of those had a charge of over 2, for which supercells err more; the highest of those barriers is about 2.7 eV; none of those tests was on a magnet."}, "notes": ["The barrier is the least energy, above the lowest form of one isolated vacancy, at which the hops that were found join into an endless path. The energy to make the vacancy, its binding to other defects, and zero-point motion are left out.", "The potential's own figures and the size corrections come from structures that the learned potential PET-OMat relaxed and DFT didn't. The potential was trained on PBE, and has no notion of charge.", "Each energy has its own size correction, for the strain between the defect and its periodic copies, which the potential finds in a cell of 176 atoms. By a sum over point charges, the charge's interaction with its copies makes the barrier too high by about 0.8 eV divided by the static permittivity, which wasn't calculated.", "HSE06 samples the supercell's whole zone with one special k-point.", "The search follows a limited number of forms and hops, and can miss a lower path.", "Fixed settings of the search for hops, unless a run says otherwise: BFGS relaxes the defect's forms to 0.015 eV/Å or for 150 steps, whichever comes first. Each hop is first relaxed halfway along, in up to 5 of the roomiest ways past the atoms in between. Only hops that may bear on a barrier, and a few more, get a band, by one of those ways. Another way gets one only if its middle lies below that band's top, so a lower way can be missed. A band starts with 5 to 9 images between its ends, and has springs of 1 eV/Å² and the improved tangent. FIRE moves it to 0.3 eV/Å or for 25 steps, and then, with its top image climbing and looser limits for the others, to 0.04 eV/Å or for 80 steps. A band that passes a resting place is split there. A top image that hasn't settled is then moved on its own, by BFGS. A hop is given up if its ends relax to other places, if over 0.12 eV/Å is left on its top image, or if an atom jumps over 2.2 Å between images. In a larger cell BFGS relaxes each form and saddle to 0.01 eV/Å or for 110 steps, with a saddle kept from moving along its unstable mode, or along its band if none is found. It counts as lost there if its fastest atom's distance to one of its 4 nearest neighbours changes by over 0.3 Å. Any band still running 120 minutes into the search is stopped, and so is any relaxation at 180 minutes.", "Fixed settings of the denser bands in PET-OMat: up to 12 hops that still have no saddle, and may decide the easiest path or the barrier that was asked for, get such bands from two starts, and keep the lower. Those have 7 to 35 images between their ends, whatever number the run has set, and springs of 5 eV/Å². FIRE moves them whole for up to 250 steps, and only then do their top images climb, by BFGS. They are given up 220 minutes into the search, and in this potential the search's other two limits on time are 180 minutes longer than usual.", "Fixed settings of DFT's correction of a hop: it takes up to 10 quasi-Newton steps, which start from the potential's force constants and move no atom over 0.2 Å. They end once the next is predicted to change the energy by under 0.02 eV, or 0.06 after the last that is allowed, and that change is added. A saddle whose first forces reach 0.15 eV/Å (rms) is also tested by a step off it, if any step is left. HSE06 takes its own such steps after the semilocal functional's, from that one's geometry and force constants wherever it has settled the cell.", "The remaining notes are on the crystal's structure and ground state.", "In our tests on oxides, the gap in r²SCAN with a U missed measured ones by 0.5 eV on average, and was about as often too wide as too narrow.", "r²SCAN+U can choose the wrong magnetic order, or give one to a crystal that really has none."], "caution": "Some of these results are doubtful; see the notes after them.", "values": {"barrier_eV": 2.81, "path_crosses_the_crystal": "in all three directions", "hops_calculated_in_DFT": [{"between": "two Y sites", "length_Å": 3.51, "direction": "along ⟨110⟩", "saddle_above_the_lowest_form_eV": 2.81}], "neighbours_of_the_moving_ion": {"at_the_limiting_saddle": "4 O at 2.00 to 2.22 Å, 2 more O at 2.54 to 2.67 Å and 3 Mn at 2.70 to 3.10 Å", "nearest_other_atom_there": "O at 2.76 Å", "nearest_O_there_had_they_not_moved": "1.77 to 2.08 Å", "nearest_O_when_it_is_on_its_lattice_site": "8 at 2.15 to 2.44 Å"}, "size_correction_in_the_barrier_eV": -0.06, "by_the_learned_potential_alone": {"barrier_eV": 3.1, "energies_along_the_limiting_hop_without_size_correction_eV": [0.0, 0.26, 1.44, 2.95, 3.16, 2.82, 1.24, 0.24, 0.0], "limiting_hop_bows_by_Å": 1.0}}, "structure": {"origin_choice": 2, "cell": {"a": 9.915}, "sites": [["Y", "16c", 0, 0, 0], ["Mn", "16d", 0.5, 0.5, 0.5], ["O", "8a", 0.125, 0.125, 0.125], ["O", "48f", 0.4218, 0.125, 0.125]], "relaxed_in": "r²SCAN+U (U = 1.7 eV on Mn)", "starting_structure": "a measured one from the Crystallography Open Database"}, "ground_state": {"method": "r²SCAN+U", "program": "dft", "energy_above_hull_meV_per_atom": 0, "magnetic_order": "ferromagnetic"}, "notes_on_the_results": {"notes": ["The supercell has 88 atoms and repeats every 9.9 Å, with the crystal's lattice held. The vacancy is made by removing Y³⁺, against a uniform background charge, so no polaron goes with it. A real vacancy may take a lower charge than that. The lattice is r²SCAN+U's, and HSE06's own could give another barrier. The potential has no notion of charge, so its own energies may be those of another charge.", "For comparison, r²SCAN+U by the DFT code puts the limiting saddle 3.01 eV above the same form of the vacancy, with the same correction for the cell's size, where HSE06 has 2.81.", "The supercell's net moment is 48.0 μB with the vacancy at rest, and 48.0 at the saddle. Each was started from one pattern of spins, and other states of the spins or orbitals, which weren't searched, could shift the barrier.", "On the vacancy as r²SCAN+U had relaxed it, HSE06 found forces of 0.15 eV/Å (rms), and took 1 step, which moved atoms by up to 0.03 Å. On the saddle as r²SCAN+U had relaxed it, HSE06 found forces of 0.14 eV/Å (rms), and took 1 step, which moved atoms by up to 0.04 Å.", "The potential's own barrier is rough, as any over 3 eV is, since a potential learns few cells that are so squeezed. To the potential this lattice is squeezed, with a mean pressure of 6.1 GPa, which can shift its own values. PET-OMat learned the oxides and fluorides of Mn with a Hubbard U. PET-OMat takes no spins as input, and learned mostly from parallel ones.", "In the supercell the potential has 3.16 eV for the saddle that limits its own easiest path, and on the same structures, with no atom moved, a second potential, MACE-MPA-0, has 3.35 eV."]}, "run_times": {"this_property": ["PBEsol+U single point (22 atoms, 2×2×2 k-mesh, spin-polarised): 7 s on 4 vCPUs (AMD EPYC).", "HSE06 single point, 2 runs (22 atoms, 16 k-points, spin-polarised): 43 to 49 s each on 16 vCPUs.", "r²SCAN+U single point (22 atoms, 16 k-points, spin-polarised): 14 s on 4 vCPUs (AMD EPYC).", "The learned potential PET-OMat, relaxations and nudged elastic bands for a vacancy's hops, then single points of the smaller cell in MACE-MPA-0 (87 atoms, at least 1 path, minima and saddles relaxed again with 175 atoms): 3.3 min on 16 vCPUs (AMD EPYC).", "The learned potential PET-OMat, finite-difference Hessian to precondition DFT's steps, 2 runs (87 atoms): 1.7 to 1.8 min each on 4 vCPUs (AMD EPYC).", "r²SCAN+U single point, 6 runs (87 atoms, 1 k-point, spin-polarised, charged cell): 36 to 84 s each on 4 vCPUs, summing to 6.7 min.", "HSE06 single point, 4 runs (87 atoms, 1 k-point, spin-polarised, charged cell): 70 s to 2.7 min each on 16 vCPUs, summing to 6.7 min.", "Together these used 3.8 vCPU-hours."]}}